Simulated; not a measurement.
{"formula": "SrPdF4", "space_group": "I4/mcm", "property": "phonon spectrum", "method": {"name": "harmonic phonons by finite displacements in r²SCAN", "program": "The DFT code for the forces and phonopy 4.13 for the interpolation, with our own scripts for the force constants and sums", "known_error": "In our tests of r²SCAN on insulators without moments, the highest optical frequency at Γ, without any longitudinal shift, was typically 1.3% from the measured one (91 crystals) and the entropy at 298 K 1.2% (62), with nine in ten within about 6 and 4%, but one soft polar mode was 30% too low."}, "notes": ["The force constants are from frozen waves at 4 distinct wavevectors, on a superlattice that is at least 11 Å across.", "The LO–TO splitting is from Born charges and ε∞ found by perturbation theory with r²SCAN.", "The optical frequencies at Γ are without the shift of the longitudinal modes.", "The sums over the modes are given whether or not the crystal survives to each temperature, and leave out anharmonicity and thermal expansion.", "An instability between the calculated wavevectors could be missed, as could a weak one to a uniform strain.", "The Debye temperature is that of a Debye spectrum with the same mean frequency, and can lie far from the usual one, which rests on the sound waves.", "The dispersion's lines are in the reciprocal axes of the conventional cell, and run from Γ up to the wave that doubles the primitive cell. A point with * is interpolated, which is least sure for the lowest branches, and can make a real mode imaginary. At ζ = 0 the longitudinal modes have their shift for that direction.", "Wavevectors q are in the reciprocal axes of the conventional cell.", "The remaining notes are on the crystal's structure and ground state.", "In our tests on compounds of Rh, Ir, Pd, Pt or Au with oxygen or a halogen, the gap in r²SCAN was typically 30 to 50% narrower than HSE06's, which may itself be too wide."], "values": {"has_imaginary_modes": false, "highest_frequency_cm-1": 564, "optical_frequencies_at_gamma_cm-1": [91, 102, 108, 108, 108, 108, 141, 141, 168, 170, 170, 197, 203, 218, 219, 219, 223, 228, 228, 238, 245, 256, 288, 288, 315, 437, 437, 477, 478, 480, 480, 509, 511], "highest_longitudinal_frequency_at_gamma_cm-1": 561, "frequencies_at_zone_boundary_cm-1": {"q = (1/2, 1/2, 0)": [61, 72, 80, 85, 89, 89, 90, 103, 116, 118, 135, 147, 179, 187, 216, 216, 222, 226, 233, 237, 240, 240, 244, 250, 264, 276, 281, 301, 409, 458, 478, 480, 498, 505, 507, 525], "q = (1/2, 0, 1/2)": [64, 64, 79, 79, 109, 109, 113, 113, 130, 130, 139, 139, 151, 151, 207, 207, 216, 216, 233, 233, 241, 241, 247, 247, 273, 273, 302, 302, 429, 429, 478, 478, 503, 503, 525, 525], "q = (0, 0, 1)": [66, 66, 80, 80, 93, 106, 106, 117, 117, 117, 130, 144, 171, 171, 193, 227, 232, 235, 237, 240, 240, 241, 241, 249, 277, 279, 279, 282, 413, 413, 494, 501, 503, 503, 505, 564]}, "dispersion_cm-1": {"(ζ, 0, 0)": {"ζ = 0": [0, 0, 0, 91, 102, 107, 108, 108, 114, 141, 158, 168, 170, 170, 197, 203, 218, 219, 219, 223, 228, 231, 238, 245, 256, 288, 315, 325, 437, 437, 477, 478, 480, 509, 511, 528], "ζ = 1/2*": [60, 66, 83, 90, 94, 110, 112, 113, 126, 132, 135, 138, 152, 156, 200, 220, 221, 222, 222, 234, 236, 243, 244, 251, 266, 283, 291, 312, 421, 428, 477, 493, 501, 514, 514, 518], "ζ = 1": [66, 66, 80, 80, 93, 106, 106, 117, 117, 117, 130, 144, 171, 171, 193, 227, 232, 235, 237, 240, 240, 241, 241, 249, 277, 279, 279, 282, 413, 413, 494, 501, 503, 503, 505, 564]}, "(ζ, ζ, 0)": {"ζ = 0": [0, 0, 0, 91, 102, 107, 108, 108, 114, 141, 158, 168, 170, 170, 197, 203, 218, 219, 219, 223, 228, 231, 238, 245, 256, 288, 315, 325, 437, 437, 477, 478, 480, 509, 511, 528], "ζ = 1/4*": [35, 46, 80, 80, 95, 105, 107, 109, 112, 135, 135, 151, 167, 177, 204, 214, 215, 224, 227, 228, 230, 234, 240, 255, 257, 285, 301, 316, 419, 448, 479, 479, 495, 504, 507, 527], "ζ = 1/2": [61, 72, 80, 85, 89, 89, 90, 103, 116, 118, 135, 147, 179, 187, 216, 216, 222, 226, 233, 237, 240, 240, 244, 250, 264, 276, 281, 301, 409, 458, 478, 480, 498, 505, 507, 525]}, "(0, 0, ζ)": {"ζ = 0": [0, 0, 0, 91, 102, 107, 107, 108, 108, 141, 141, 170, 170, 197, 203, 207, 219, 219, 223, 224, 228, 228, 238, 245, 256, 288, 288, 315, 437, 437, 478, 480, 480, 509, 511, 561], "ζ = 1/2*": [39, 39, 76, 93, 99, 99, 109, 109, 111, 126, 126, 172, 172, 183, 195, 211, 225, 226, 226, 232, 238, 238, 248, 250, 250, 284, 284, 306, 423, 423, 483, 494, 494, 508, 509, 562], "ζ = 1": [66, 66, 80, 80, 93, 106, 106, 117, 117, 117, 130, 144, 171, 171, 193, 227, 232, 235, 237, 240, 240, 241, 241, 249, 277, 279, 279, 282, 413, 413, 494, 501, 503, 503, 505, 564]}}, "density_of_states": {"bin_width_cm-1": 40, "percent_of_modes": [1, 7, 18, 9, 5, 20, 12, 7, 0, 0, 5, 3, 12, 3, 0]}, "mean_frequency_cm-1": 246, "mean_frequency_by_element_cm-1": {"Sr": 142, "Pd": 188, "F": 287}, "debye_temperature_of_the_mean_frequency_K": 472, "widest_gap_cm-1": 84, "branch_groups": [{"branches": 28, "range_cm-1": [0, 325], "kinetic_energy_percent": {"F": 61, "Sr": 21, "Pd": 18}}, {"branches": 2, "range_cm-1": [409, 458], "kinetic_energy_percent": {"F": 98}}, {"branches": 6, "range_cm-1": [476, 564], "kinetic_energy_percent": {"F": 83, "Pd": 17}}], "zero_point_energy_meV_per_atom": 45.8, "vibrational_free_energy_meV_per_atom": {"50 K": 45, "100 K": 43, "200 K": 28, "298 K": 5, "600 K": -108, "1000 K": -314}, "vibrational_entropy_J_per_K_mol_atoms": {"50 K": 2.4, "100 K": 8.2, "200 K": 18.9, "298 K": 27.1, "600 K": 43.2, "1000 K": 55.6}, "isochoric_heat_capacity_J_per_K_mol_atoms": {"50 K": 5.1, "100 K": 11.9, "200 K": 18.9, "298 K": 21.7, "600 K": 24.0, "1000 K": 24.6}, "isochoric_specific_heat_at_298_K_J_per_g_K": 0.481, "mean_on_site_force_constant_N_per_m": {"Sr": 124, "Pd": 368, "F": 113}, "rms_displacement_along_one_axis_at_298_K_Å": {"Sr": 0.094, "Pd": 0.087, "F": 0.118}, "rms_displacement_along_one_axis_at_0_K_Å": {"Sr": 0.041, "Pd": 0.037, "F": 0.065}, "rms_displacement_by_axis_at_298_K_Å": {"Sr": {"c": 0.099, "perpendicular to c": 0.091}, "Pd": {"c": 0.082, "perpendicular to c": 0.09}, "F": {"c": 0.116, "perpendicular to c": 0.119}}}, "structure": {"cell": {"a": 5.826, "c": 10.68}, "sites": [["Sr", "4a", 0, 0, 0.25], ["Pd", "4d", 0, 0.5, 0], ["F", "16l", 0.1699, 0.6699, 0.1318]], "relaxed_in": "r²SCAN", "starting_structure": "a calculated one from the Materials Project"}, "ground_state": {"method": "r²SCAN", "program": "dft", "energy_above_hull_meV_per_atom": 0, "magnetic_order": "none"}, "notes_on_the_results": {"notes": ["The zone's boundary is listed only where a wave doubles the cell. The softest mode there has 74% of its kinetic energy on Sr and 26% on F, and moves the atoms mostly perpendicular to c. Sr moves furthest."]}, "run_times": {"this_property": ["r²SCAN single point, 9 runs (12 atoms, 128 k-points): 12 to 34 s each on 4 vCPUs (AMD EPYC), summing to 4.3 min.", "r²SCAN single point, 19 runs (24 atoms, 64 k-points): 17 to 25 s each on 16 vCPUs (AMD EPYC), summing to 6.1 min.", "r²SCAN DFPT permittivity and Born charges with their ground state (12 atoms, 75 k-points, further k-points of its own for the field's response): 12 s on 16 vCPUs (AMD EPYC).", "phonopy, phonon spectrum and thermal properties from given force constants (12 atoms): 5 s on 4 vCPUs (Intel Xeon).", "phonopy, phonon density of states from given force constants (12 atoms): 3 s on 4 vCPUs (Intel Xeon).", "phonopy, phonon dispersion from given force constants (12 atoms): 2 s on 4 vCPUs (Intel Xeon).", "Together these used 2.0 vCPU-hours."]}}